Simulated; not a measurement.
{"formula": "Cu4Zr7S16", "space_group": "R3m", "property": "point defect", "of": {"defect": "V on Zr's site", "site": ["Zr", "9b", 0.1616, 0.8384, 0.3891]}, "method": {"name": "r²SCAN supercell at one k-point, searched from several starting structures in PBEsol, corrected for its size, and set against HSE06's band edges", "program": "VASP 6.6.1, with our DFT code for the band edges and the permittivity, and pydefect 0.10.1 for the correction", "known_error": "Twenty-nine levels of Ti to Cu, nearly all in tetrahedral semiconductors, were 0.2 eV from measured ones on average, but both in gaps of over 3.5 eV were 0.8 too high; formation energies were 0.5 eV off for Schottky and Frenkel pairs, nearly all in halides, and a like calculation of neutral oxygen vacancies was 0.8 eV off."}, "notes": ["Charges from +1 to −1 were calculated, in a supercell of 81 atoms whose images lie 12.7 Å apart. There, at one mean-value k-point, away from Γ, VASP relaxed 19 defect structures with PBEsol, and then, with r²SCAN, the best at each charge that the defect held. A relaxation stops, often at its first step in the second functional, once it is predicted to gain under 4 meV more in the first or 8 meV in the second, and that gain is counted. One that runs out of steps may have up to 50 meV left. The size correction (after Kumagai and Oba) uses a static permittivity of 18 to 30 by axis, from our DFT code's perturbation theory with r²SCAN. That functional gives this crystal a direct gap of only 0.46 eV, so the permittivity is a rough one, from a coarse k-mesh that avoids the points of high symmetry. Of three sites it is on the one that is lowest at a charge of +1, by 0.15 and 0.18 eV in PBEsol. Its other charges were started only there, and on another site its levels may differ.", "Where V has a partly filled d or f shell, its levels are less sure, since r²SCAN misplaces such a shell.", "The remaining notes are on the crystal's structure and ground state.", "r²SCAN puts Cu's and Ag's filled d levels too high, so such a compound's gap is typically 0.6 to 1.1 eV too narrow, and can close."], "caution": "Some of these results are doubtful; see the notes after them.", "values": {"host_band_gap_eV": 1.09, "stable_charges": [1, 0, -1], "transition_levels": [{"charges": "+1/0", "above_valence_band_eV": 0.35, "below_conduction_band_eV": 0.74}, {"charges": "0/-1", "above_valence_band_eV": 0.7, "below_conduction_band_eV": 0.39}], "formation_energy_with_fermi_level_at_valence_band_top_eV": {"+1": 0.84, "0": 1.19, "-1": 1.89}, "formation_energy_with_fermi_level_in_mid_gap_eV": 1.19, "growth_for_these_energies": {"favours_the_defect": "most", "chemical_potentials_from_elements_at_0_K_eV": {"V": -2.57, "Zr": -3.96}, "in_equilibrium_with": ["solid ZrS₂ from the Materials Project", "solid Cu₃VS₄ from the Materials Project", "solid CuZr₄S₈ from the Materials Project"]}, "unpaired_electrons": {"+1": 0, "0": 1, "-1": 2}, "capture_of_a_carrier": {"charge_before": -1, "captures": "hole", "zero_phonon_line_eV": 0.7, "relaxation_energy_eV": 0.22, "mean_phonon_energy_meV": 21, "huang_rhys_factor": 10.6, "classical_barrier_to_nonradiative_capture_eV": 0.27, "emission_peak_if_radiative_eV": 0.48, "emission_width_at_300_K_eV": 0.26}}, "structure": {"cell": {"a": 7.424, "c": 35.788}, "sites": [["Cu", "3a", 0, 0, 0], ["Cu", "3a", 0, 0, 0.119], ["Cu", "3a", 0, 0, 0.2866], ["Cu", "3a", 0, 0, 0.6202], ["Zr", "3a", 0, 0, 0.8099], ["Zr", "9b", 0.1616, 0.8384, 0.3891], ["Zr", "9b", 0.1676, 0.8324, 0.8931], ["S", "3a", 0, 0, 0.1845], ["S", "3a", 0, 0, 0.4304], ["S", "3a", 0, 0, 0.6838], ["S", "3a", 0, 0, 0.9341], ["S", "9b", 0.1612, 0.8388, 0.7658], ["S", "9b", 0.1678, 0.8322, 0.2642], ["S", "9b", 0.1694, 0.8306, 0.0176], ["S", "9b", 0.1743, 0.8257, 0.5178]], "relaxed_in": "r²SCAN", "starting_structure": "a guess, made by putting other elements into another crystal's structure, and relaxing or resizing it with learned potentials"}, "ground_state": {"method": "r²SCAN", "program": "our DFT code", "energy_above_hull_meV_per_atom": 0, "magnetic_order": "none"}, "notes_on_the_results": {"notes": ["Aligned by the mean electrostatic potential, HSE06's valence-band top lies 0.50 eV below r²SCAN's, and its conduction-band bottom 0.13 eV above r²SCAN's, whose gap is 0.46 eV with the supercell's settings. Unless it is said below, a deep level stays put while those edges move, so its depth changes by that edge's shift.", "At a charge of +1, it has 6 S at 2.23 to 2.59 Å, where Zr had 6 S at 2.50 to 2.65 Å. At a charge of 0, with one unpaired electron and 71% of the atoms' spin on one V, it has 6 S at 2.30 to 2.58 Å, where Zr had 6 S at 2.50 to 2.65 Å. At a charge of −1, with two unpaired electrons and 84% of the atoms' spin on one V, it has 6 S at 2.38 to 2.58 Å, where Zr had 6 S at 2.50 to 2.65 Å.", "At a charge of −1 the defect can capture a hole from the valence-band top, which frees 0.70 eV. The atoms then move, by 3.1 amu^½ Å in mass-weighted distance, and give 0.22 eV to phonons, so the emission peaks at 0.48 eV. Of that relaxation, 0.07 eV is the correction for the cell's size, mostly for the ions' polarisation beyond it. The motion and its forces are only those within the cell. By the forces that set off that motion, the phonons' mean energy is 21 meV, and so the Huang–Rhys factor is 11. That makes the band 0.16 eV wide at half its height in the cold, and 0.26 eV at 300 K. The two states' parabolas cross 0.27 eV up, which is the classical barrier to capture without light. Any error in HSE06's gap passes into these energies. Stiff modes rule the phonons' mean energy, so the Huang–Rhys factor is a lower bound. This isn't the light of a transition within V's own d or f shells, which wasn't calculated. In our tests in GaN, this method's emission peaks were 0.15 to 0.9 eV too low.", "The level (+1/0) lies inside r²SCAN's own valence band, and would leave the gap if it moved with that edge to HSE06's. Only the nearest neighbours are listed, so longer bonds may be left out."]}, "run_times": {"this_property": ["Our DFT code, r²SCAN single point (27 atoms, 25 k-points): 12 s on 4 vCPUs (AMD EPYC).", "Our DFT code, HSE06 single point (27 atoms, 32 k-points): 97 s on 32 vCPUs (Intel Xeon).", "Our DFT code, r²SCAN single point with band energies (27 atoms, 32 k-points, bands at 4 k-points): 12 s on 4 vCPUs (AMD EPYC).", "Our DFT code, r²SCAN DFPT permittivity and Born charges with their ground state (27 atoms, 25 k-points): 15 min on 16 vCPUs (AMD EPYC).", "Our DFT code, r²SCAN DFPT Γ-point phonons with their ground state (27 atoms, 25 k-points): 4.1 h on 16 vCPUs (Intel Xeon).", "pydefect, finite-size charge corrections, 24 runs: 2 to 4 s each on 4 vCPUs, summing to 61 s.", "Its runs, timed or not, include those on the perfect crystal, and any on an element, but not those behind its hull of competing phases."]}}